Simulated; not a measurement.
{"property": "capture of carriers at a defect's level", "host": "bixbyite Y₂O₃", "formula": "Y2O3", "space_group": "Ia-3", "defect": "Sn on a site of Y", "symbol": "Sn_Y", "level": "(-1/-2)", "lies_on": "site 1 of Y's 2 kinds (6 O at a mean 2.28 Å in the crystal)", "series": ["Capture at the levels of Sn_Y in bixbyite Y₂O₃", "Capture at the (-1/-2) level of Sn_Y in bixbyite Y₂O₃, alone and with a neighbouring defect", "Capture at the (-1/-2) level of defects on a site of Y in bixbyite Y₂O₃", "Capture at the (-1/-2) level of Sn on a cation's site, in several hosts"], "method": "Every value is calculated by DFT, and not measured, in our plane-wave PAW DFT code. Each is under its method's name: the screened hybrid HSE06; DD-r²SCAN, which is r²SCAN with a share of 1/ε∞ = 0.267 of unscreened exact exchange; the middle-range hybrid HISS; or plain r²SCAN, whose gap is too narrow. The cell has 160 sites, on r²SCAN's lattice, with one mean-value k-point and smooth cutoffs centred on 510 eV (HSE06 and HISS) and 540 eV (DD-r²SCAN and r²SCAN). Each charge's start came from a search of many sites, shapes and spins in r²SCAN and HSE06. HSE06 relaxed those starts. To find two states that a downhill path joins, one charge's structure is then given the other charge and relaxed. Each method relaxed both states at those spins, and followed each along the line through the minima, with closed shells kept unpolarised. Lower electronic states were searched for at both minima's structures, and not at the other points. The points take a looser SCF tolerance than the default, which moved a test's energy by under 0.2 meV. Where the carrier leaves its orbital on the defect, the difference of the two curves is extended as a straight line. Levels have Kumagai and Oba's correction (Phys. Rev. B 89, 195205), and count from that method's own band edges. The ions beyond the cell are added, as a second vibration that a point charge displaces, to the relaxation energies, Huang–Rhys factors, light, barriers and cross-sections. Cross-sections follow Alkauskas, Yan and Van de Walle (Phys. Rev. B 90, 075202), on each method's anharmonic curves. All take HSE06's electron–phonon coupling with the bands within 26 meV of the edge, uncorrected for the cell's charge, and a point charge's Sommerfeld factor at HSE06's harmonic mean mass. That analysis is by our own code. There is no spin–orbit coupling, dispersion term, vibrational entropy or narrowing of the gap by vibrations.", "lab_check": {"result": "This kind missed most of the marks that were set before it was compared with measurements. Only its levels passed. The figures are HSE06's, mostly for Si, Ge and GaN, and no gate oxide or silicon nitride was checked.", "levels": "Passed in HSE06 and DD-r²SCAN, and missed in the other two. 55 of 57 were found, and missed by 0.13 eV on average (10% of the gap), and by up to 0.67. DD-r²SCAN's missed by 0.13, HISS's by 0.18 and r²SCAN's by 0.28. Differences within a host missed by 0.14 eV, which is 90% of their mean size, though those over 0.2 eV had the right sign in 93% of pairs. The only three in oxides (Ga₂O₃ and ZnO) were all about 0.4 eV too shallow (34 to 71% of their depth). HSE06's gaps of GaN and AlN are 8% too narrow, and the other hybrids' 5 to 16% too wide. Oxides' gaps may be further off.", "relaxation_energies": "Missed. 20 were too large by 0.17 eV on average (53% of the measured mean), as an offset and not a factor, and the other hybrids' were larger still. In GaN about 0.07 eV of that comes from how the measured ones are defined. Changes within a host were good to 28%, and those over 0.1 eV had the right sign in 96% of pairs. Ten phonon energies were 37% too low, largely as they leave out the ions beyond the cell.", "light": "Missed. All 16 energies were too low, by 0.45 eV on average (17%; DD-r²SCAN's missed by 12% and HISS's by 11%) and by up to 1.3 in ZnO, though changes over 0.2 eV within a host all had the right sign. Ten widths in GaN were within 11% on average, but their order was unreliable.", "cross_sections": "Missed badly. 30 of 44 got a value. The 16 that release under three times their relaxation energy were off by a median factor of 10, and by up to 10⁵. The other 14 were off by a median factor of about 6,000, and by up to 10¹⁰ or more, nearly all too low, as were all 7 at attractive centres.", "barriers": "Missed. The cross-sections' own had a value for only 11, which missed by 0.02 eV on average, or as much as their size. Of the 16 classical barriers on the curves, 8 were under 0.1 eV, and the rest were 0.12 to 2.3 eV. So a high barrier or a small cross-section here doesn't show that the real capture is slow."}, "known_error": "A random sample, of 69 levels of 25 defects, was repeated in HSE06 in a cell about twice as large, at one k-point. In gaps over 2 eV the levels moved by 0.3% of the gap on average, the relaxation energies by 1.5% of their mean and the barriers by 5% of theirs. In narrower gaps those were 1.3%, 7% and 27%, the last mostly in a few cases. Cross-sections typically moved under twofold, but at worst by over 10⁵ (in Ge). By the later, fuller set of those repeats, about one in nine distances between the minima, and one in seven Huang–Rhys factors, moved by 10% or more. Searching 26 crossings in all coordinates changed their barriers by about 20% of their mean, and lowered 5 by over 0.1 eV. In a small cell, VASP's HSE06 repeated 172 sums of the two relaxation energies to 0.3% of their mean in the wider gaps, and to 0.5% in the narrower. In one more it ended in another electronic state, and was 55% higher. A barrier that rests on an extended curve is rough. Searching 47 defects again, with three times the random moves, found a state that was over 0.1 eV lower at 5 of their 154 stable charges (3%), all in oxides.", "definitions": "Q is the mass-weighted distance along the straight line from the higher charge's minimum (x = 0) to the lower's (x = 1). A charge's relaxation energy is its energy at the other's structure above its own minimum. Its phonon energy is from the cell's curvature along Q about that minimum, and its Huang–Rhys factor counts the phonons in its relaxation. A barrier on the curves is the least classical energy at which the two states meet, with the carrier at its band's edge. Tunnelling or a crossing off the line can make a real activation energy far lower, and a repulsive centre's field adds to it. Marcus's is (released − λ)²/4λ, for the mean relaxation energy λ, where the two are within twofold. A capture is inverted if it releases more than the final charge's relaxation energy. Light's energies are vertical ones, between the level and that band's edge. They're given where they lie in the gap and both charges keep the carrier on the defect, and don't show that it glows. A width is at half height, for a Gaussian. It takes one vibration along the line for all those in the cell, and so is narrower than they would give wherever soft and stiff ones both take part. A cross-section is for direct capture by many phonons alone, into one final structure, and is the coefficient over √(3kT/m), with the density-of-states mass. It leaves out capture through excited or hydrogen-like states, other vibrations, Auger capture and light, so a real one can be far larger. The carrier is taken to be in its band, though many oxides trap holes by themselves. A host's atom between the sites, with an empty site beside it, has sometimes just swung aside by about 1 Å, with its bonds whole. A small v is a vacancy.", "notes_with_values_in_HSE06_unless_they_name_another_method": ["In this host HSE06 traps a hole with no defect, about 0.13 eV from its band's edge. So a defect binds one only by as much as its level is deeper than that.", "Some of these results are doubtful; see the notes after them."], "band_gap_eV": {"HSE06": 5.66, "DD-r²SCAN": 6.82, "HISS": 6.42, "r²SCAN": 4.67}, "level_above_valence_band_eV": {"HSE06": 5.38, "DD-r²SCAN": 6.1, "HISS": 6.05, "r²SCAN": 4.64}, "distance_between_the_minima_u½Å": {"HSE06": 5.24, "DD-r²SCAN": 5.87, "HISS": 5.62, "r²SCAN": 5.02}, "longest_move_of_an_atom_Å": {"HSE06": 0.41, "DD-r²SCAN": 0.42, "HISS": 0.4, "r²SCAN": 0.36}, "part_of_each_relaxation_energy_from_ions_beyond_the_cell_eV": 0.29, "states": [{"charge": -1, "net_spin_μB": 0, "structure_in_HSE06": "One Sn lies on a 6-fold site of Y, with 6 O at 2.37 to 2.55 Å.", "relaxation_energy_eV": {"HSE06": 1.42, "DD-r²SCAN": 1.59, "HISS": 1.57, "r²SCAN": 1.37}, "phonon_energy_meV": {"HSE06": 22, "DD-r²SCAN": 25, "HISS": 24, "r²SCAN": 23}, "Huang_Rhys_factor": {"HSE06": 56.0, "DD-r²SCAN": 56.0, "HISS": 56.0, "r²SCAN": 50.0}}, {"charge": -2, "net_spin_μB": 1, "structure_in_HSE06": "One Sn lies 0.50 Å from a 6-fold site of Y, with 6 O at 2.39 to 2.85 Å.", "relaxation_is_a_rough_one_from_an_extended_curve_in": "HSE06, DD-r²SCAN, HISS and r²SCAN", "relaxation_energy_eV": {"HSE06": 1.19, "DD-r²SCAN": 1.47, "HISS": 1.4, "r²SCAN": 1.1}, "phonon_energy_meV": {"HSE06": 17, "DD-r²SCAN": 18, "HISS": 18, "r²SCAN": 18}, "Huang_Rhys_factor": {"HSE06": 56.0, "DD-r²SCAN": 70.0, "HISS": 66.0, "r²SCAN": 50.0}}], "electron_capture": {"reaction": "Sn_Y(-1) + e⁻ → Sn_Y(-2)", "centre": "repulsive", "energy_released_eV": {"HSE06": 0.28, "DD-r²SCAN": 0.72, "HISS": 0.37, "r²SCAN": 0.03}, "barrier_rests_on_an_extended_curve_in": "DD-r²SCAN", "Marcus's_barrier_eV": {"HSE06": 0.2, "DD-r²SCAN": 0.11, "HISS": 0.21, "r²SCAN": 0.29}, "absorbed_light_that_frees_the_carrier_eV": {"HSE06": 1.7, "DD-r²SCAN": 2.31, "HISS": 1.93, "r²SCAN": 1.41}, "direct_multiphonon_cross_section_at_300_K_cm²": {"HSE06": 1.4e-20, "DD-r²SCAN": 5.3e-19, "HISS": 5.5e-21, "r²SCAN": 1.5e-22}, "its_range_among_the_hybrids_in_decades": 2.0, "in_HSE06": {"coupling_eV_per_u½Å": 0.0078, "coupling_taken_at": "Sn_Y(-2)", "Sommerfeld_factor_at_300_K": 0.015, "coefficient_at_300_K_cm³_per_s": 2.3e-13, "cross_section_cm²": {"150 K": 1.8e-23, "450 K": 2.1e-19}, "its_activation_energy_near_300_K_eV": 0.2}}, "hole_capture": {"reaction": "Sn_Y(-2) + h⁺ → Sn_Y(-1)", "centre": "attractive", "energy_released_eV": {"HSE06": 5.38, "DD-r²SCAN": 6.1, "HISS": 6.05, "r²SCAN": 4.64}, "barrier_rests_on_an_extended_curve_in": "HSE06, DD-r²SCAN, HISS and r²SCAN", "barrier_on_the_curves_eV": {"HSE06": "over 2.5", "DD-r²SCAN": "over 2.5", "HISS": "over 2.5", "r²SCAN": "over 2.5"}, "Marcus's_barrier_eV": {"HSE06": "over 2.5", "DD-r²SCAN": "over 2.5", "HISS": "over 2.5", "r²SCAN": 2.34}, "emitted_light_eV": {"HSE06": 3.96, "DD-r²SCAN": 4.5, "HISS": 4.49, "r²SCAN": 3.27}, "its_width_at_0_K_eV": {"HSE06": 0.47, "DD-r²SCAN": 0.45, "HISS": 0.46, "r²SCAN": 0.46}, "doubts_on_the_cross_section": "In HSE06 the capture releases over three times its relaxation energy, where one vibration gives far too little, and other routes usually take over. An attractive centre often captures much faster through its hydrogen-like states.", "direct_multiphonon_cross_section_at_300_K_cm²": {"HSE06": "under 1e-24", "DD-r²SCAN": "under 1e-24", "HISS": "under 1e-24", "r²SCAN": "under 1e-24"}, "in_HSE06": {"coupling_eV_per_u½Å": 0.015, "coupling_taken_at": "Sn_Y(-2)", "Sommerfeld_factor_at_300_K": 40.0}}, "agreement_between_methods": {"the_level_lies": {"in the gap's upper half": "HSE06, DD-r²SCAN, HISS and r²SCAN"}, "the_lower_barrier_on_the_curves_is": {"the electron's": "HSE06, DD-r²SCAN, HISS and r²SCAN"}, "the_electron's_capture_is": {"not inverted": "HSE06, DD-r²SCAN, HISS and r²SCAN"}, "the_hole's_capture_is": {"inverted": "HSE06, DD-r²SCAN, HISS and r²SCAN"}, "range_of_λ_among_the_hybrids_as_percent_of_its_mean": 16}, "atoms_in_HSE06": {"orbital_that_takes_the_carrier": "By Löwdin's projections at x = 0.5 and one k-point, which can make like atoms differ, it has 46% on Sn1 (mostly p), 8% on Y2 (mostly d), 8% on Y3 (mostly d) and 8% on Y1 (mostly d), and 1% on the half of the atoms that is furthest from the defect.", "bonds_and_near_distances_that_change_most_Å_from_-1_to_-2": ["O1–Sn1 2.367 → 2.844", "O2–Sn1 2.371 → 2.846", "O3–Sn1 2.372 → 2.845", "O6–Sn1 2.554 → 2.397", "O5–Sn1 2.549 → 2.394", "O4–Sn1 2.548 → 2.394"], "columns": "atom | place at x = 0, in Å from the defect's middle | move to x = 1, in Å | moments at x = 0 and 1, in μB | Bader charges likewise", "nearest_atoms": ["Sn1 | 0.00 0.00 0.00 | -0.23 -0.23 -0.23 | 0.00 0.41 | 1.42 0.85", "O1 | 1.57 1.44 -1.04 | 0.17 0.12 -0.19 | 0.00 0.03 | -1.46 -1.46", "O2 | 1.44 -1.04 1.57 | 0.12 -0.19 0.17 | 0.00 0.03 | -1.46 -1.46", "O3 | -1.04 1.57 1.44 | -0.19 0.17 0.12 | 0.00 0.03 | -1.46 -1.46", "O4 | 1.31 -1.62 -1.46 | 0.02 0.03 0.04 | 0.00 0.02 | -1.46 -1.47", "O5 | -1.46 1.31 -1.62 | 0.04 0.02 0.03 | 0.00 0.02 | -1.46 -1.47", "O6 | -1.63 -1.46 1.32 | 0.03 0.04 0.02 | 0.00 0.02 | -1.46 -1.47", "Y1 | 0.07 -2.61 -2.96 | -0.04 0.05 0.04 | 0.00 0.09 | 2.23 2.21", "Y2 | -2.96 0.07 -2.61 | 0.04 -0.04 0.05 | 0.00 0.09 | 2.23 2.21", "Y3 | -2.61 -2.96 0.07 | 0.05 0.04 -0.04 | 0.00 0.09 | 2.23 2.21"]}, "curves_in_HSE06": {"columns": "x | Q in u½Å | the cell's energy in eV above its own minimum, of Sn_Y(-1) | of Sn_Y(-2). Brackets mark a point that the curve leaves out, as one charge's electrons are changing their state there or before it, and a dash one that wasn't obtained.", "points": ["-1.01 | -5.29 | 2.651 | –", "-0.79 | -4.16 | 1.448 | –", "-0.56 | -2.96 | 0.645 | –", "-0.33 | -1.71 | 0.189 | (0.998)", "0.00 | 0.00 | 0.000 | (0.803)", "0.25 | 1.31 | 0.087 | 0.504", "0.50 | 2.62 | 0.319 | 0.232", "0.75 | 3.93 | 0.670 | 0.059", "1.00 | 5.24 | 1.125 | 0.000", "1.38 | 7.26 | 2.002 | 0.146", "1.78 | 9.33 | 3.076 | 0.593", "2.21 | 11.58 | 4.339 | 1.392", "2.66 | 13.94 | (5.820) | 2.663"]}, "host_crystal": {"primitive_cell_Å": ["5.3045 5.3045 5.3045", "5.3045 -5.3045 -5.3045", "-5.3045 5.3045 -5.3045"], "supercell_matrix": [[-1, 1, 0], [0, -1, 1], [1, 2, 1]], "nearest_image_Å": 15, "means_over_directions_in_r²SCAN": {"optical_permittivity": 3.75, "static_permittivity": 12.8, "mean_longitudinal_optical_phonon_meV": 74}, "masses_of_one_band_and_valley_in_HSE06": {"electron": {"density_of_states": 0.52, "harmonic_mean": 0.52}, "hole": {"density_of_states": 2.9, "harmonic_mean": 2.5}}}, "notes_on_the_results": {"notes_with_values_in_HSE06_unless_they_name_another_method": ["Sn_Y(-2) is never the lowest charge (a negative U), by at least 0.04 eV: -1 and -3 are equal at 5.34 eV from the valence band's edge, though their lowest states and its own aren't all on one kind of site."]}, "run_times": ["HSE06 relaxation and search for lower electronic states in our DFT code, 3 runs (160 atoms): 30 to 34 s each on one H100.", "HSE06 in our DFT code: both charges' relaxations, the points of both curves, and the searches for lower electronic states (160 atoms): 221 s on one H100.", "HSE06 relaxation of the perfect supercell, and band edges in the primitive cell, in our DFT code (160 atoms): 20 s on one H200.", "HSE06 electron–phonon couplings with the band edges in our DFT code (160 atoms): 209 s on one H100.", "DD-r²SCAN in our DFT code: both charges' relaxations, the points of both curves, and the searches for lower electronic states (160 atoms): 351 s on one H100.", "DD-r²SCAN relaxation of the perfect supercell, and band edges in the primitive cell, in our DFT code (160 atoms): 20 s on one H200.", "HISS in our DFT code: both charges' relaxations, the points of both curves, and the searches for lower electronic states (160 atoms): 339 s on one H100.", "HISS relaxation of the perfect supercell, and band edges in the primitive cell, in our DFT code (160 atoms): 37 s on one H200.", "r²SCAN in our DFT code: both charges' relaxations, the points of both curves, and the searches for lower electronic states (160 atoms): 1,312 s on 32 vCPUs (AMD EPYC 9755).", "r²SCAN relaxation of the perfect supercell, and band edges in the primitive cell, in our DFT code (160 atoms): 18 s on 32 vCPUs (AMD EPYC)."]}